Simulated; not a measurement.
{"formula": "Si", "space_group": "Fd-3m", "property": "a dopant's or impurity's charge states, levels and formation energy", "of": {"defect": "Al on Si's site"}, "series": ["Guests on Si's site in Si (Fd-3m)", "Al on Si's site in different crystals"], "results": {"r²SCAN": {"method": {"name": "r²SCAN supercell at one k-point, searched from several starting structures in PBEsol, corrected for its size, and set against HSE06's band edges, with the energies of the states that are stable or nearly so from a larger supercell of 128 atoms at four k-points", "program": "VASP 6.6.1 for the supercells and the alignment of the band edges, and our DFT code for the host's permittivities, gap in HSE06 and competing phases, with our own scripts for the search, the relaxations and the size correction", "known_error": "As it's run here, 23 levels of single acceptors were 0.20 eV from measured ones on average, or 48% of their mean depth, and mostly too deep. It gave no value for 1 more, which may be the harder ones. The tests of the method as it's run here weren't blind: the calculation, and our rules for which values count, were refined after results on those cases had been seen, though nothing was fitted to them. With earlier builds and no larger supercell, a blind test missed our pass mark on 15 acceptors, whose depths were 0.20 eV from measured ones on average (75% of the mean depth), and mostly too large. Formation energies were checked only for 8 interstitial 3d metals in Si, and were 0.43 eV (16%) from measured ones on average, and mostly too low.", "formation_energies": "They are VASP's, all lowered by 0.01 eV, which is our DFT code's difference from it on single points at a charge of −1, each with its own elements. That is because VASP's PAW files here are lighter."}, "values": {"host_band_gap_in_HSE06_eV": 1.14, "stable_charges": [0, -1], "transition_levels": [{"charges": "0/-1", "above_valence_band_eV": 0.14, "below_conduction_band_eV": 1.0, "kind": "probably a shallow acceptor"}], "formation_energy_with_fermi_level_at_valence_band_top_eV": {"0": 1.29, "-1": 1.43}, "formation_energy_with_fermi_level_in_mid_gap_eV": 0.86, "growth_for_these_energies": {"favours_the_defect": "most", "chemical_potentials_from_elements_at_0_K_eV": {"Al": 0.0, "Si": 0.0}, "in_equilibrium_with": ["elemental Al"]}, "unpaired_electrons": {"0": 1, "-1": 0}}, "bader_charges": {"method": "Bader's partition of r²SCAN's density in our DFT code, on VASP's structures and spins, in units of e. They are usually much smaller than formal charges.", "doubt": "For this defect, or for many in silicon, our DFT code warned of the partition, or left some electrons in basins without a nucleus. So all these charges may be far off.", "by_the_cell's_charge": {"0": {"guest": 1.96, "atom_that_it_replaces": 0.0, "nearest_neighbours": [{"element": "Si", "count": 4, "mean_charge": -0.38, "in_the_perfect_crystal": 0.0}]}, "−1": {"guest": 2.0, "atom_that_it_replaces": 0.0, "nearest_neighbours": [{"element": "Si", "count": 4, "mean_charge": -0.35, "in_the_perfect_crystal": 0.0}]}}}, "second_code": {"method": "Our DFT code repeated the stable states in r²SCAN as single points on VASP's structures and spins, with its own PAW files and its own energies of the elements. It then searched each for a lower electronic state, with the spin free and the atoms held. The structures, the band edges, any change in a larger supercell and any hydrogen-like estimate are taken from the first calculation, so those aren't checked.", "levels_above_valence_band": {"(0/−1)": {"VASP_eV": 0.14, "dft_eV": 0.14, "difference_as_percent_of_the_gap": -0.4}}, "formation_energy_from_the_elements_in_mid_gap": {"VASP_eV": 0.87, "dft_eV": 0.86, "difference_as_percent": -0.9}, "search_by_charge": {"0": "It found no state more than 0.05 eV lower.", "−1": "It found no state more than 0.05 eV lower."}}}, "HSE06": {"method": {"name": "HSE06 supercell at one k-point, with the atoms relaxed from where r²SCAN left them after a search in PBEsol, and corrected for its size, with r²SCAN's changes of energy in a larger supercell of 128 atoms at four k-points", "program": "Our DFT code, after the semilocal runs in VASP 6.6.1, with our own scripts for the search, the relaxations and the size correction", "known_error": "As it's run here, 22 levels of single acceptors were 0.12 eV from measured ones on average, or 29% of their mean depth. It gave no value for 2 more, which may be the harder ones. The tests of the method as it's run here weren't blind: the calculation, and our rules for which values count, were refined after results on those cases had been seen, though nothing was fitted to them."}, "values": {"host_band_gap_eV": 1.14, "stable_charges": [0, -1], "transition_levels": [{"charges": "0/-1", "above_valence_band_eV": 0.2, "below_conduction_band_eV": 0.94, "doubt": "Its hole may be widely spread, which in so small a cell makes it too deep"}]}}, "DD-RSH-CAM": {"method": {"name": "DD-RSH-CAM supercell at one k-point, with the atoms relaxed from where r²SCAN left them after a search in PBEsol, and corrected for its size, with r²SCAN's changes of energy in a larger supercell of 128 atoms at four k-points", "program": "Our DFT code, after the semilocal runs in VASP 6.6.1, with our own scripts for the search, the relaxations and the size correction", "known_error": "As it's run here, 20 levels of single acceptors were 0.53 eV from measured ones on average, or 122% of their mean depth, and mostly too deep. We count that as a miss. It gave no value for 4 more, which may be the harder ones. The tests of the method as it's run here weren't blind: the calculation, and our rules for which values count, were refined after results on those cases had been seen, though nothing was fitted to them."}, "values": {"host_band_gap_eV": 1.09, "stable_charges": [0, -1], "transition_levels": [{"charges": "0/-1", "above_valence_band_eV": 0.25, "below_conduction_band_eV": 0.84, "doubt": "Its hole may be widely spread, which in so small a cell makes it too deep"}]}}}, "agreement": "The functionals r²SCAN, HSE06 and DD-RSH-CAM agree that this defect can turn negative (an acceptor level), and that it is stable at a charge of 0 and −1. A level counts here however deep it is, and needn't dope the crystal. The one level that can be compared is (0/−1): r²SCAN, HSE06 and DD-RSH-CAM put it 12%, 18% and 23% of the way up their gaps, and differ by 11% of the gap. These results aren't independent: the hybrids start from r²SCAN's structures and spins, or from each other's, and try no other charge, and r²SCAN takes HSE06's band edges.", "formation_energy_from_the_elements_in_mid_gap": {"about": "The guest comes from its element at 0 K, and any atom that it replaces returns to its own, so no compound limits their chemical potentials. The Fermi level is in the middle of HSE06's gap, and each method has its own lowest charge there. The elements have r²SCAN's structures and magnetic orders in each method, but for weak moments and moves worth under 0.05 eV, and any change that r²SCAN found in a larger supercell is added in each. Unless it's noted otherwise, the r²SCAN and rev-vdW-DF2 values are VASP's, shifted by our DFT code's difference from it on single points in r²SCAN. The HSE06 value comes from the same code and supercells as its levels, with no dispersion forces. The rev-vdW-DF2 value comes from single points in VASP on r²SCAN's structures and spins, at each charge within 0.5 eV of the lowest in r²SCAN. HSE06's and rev-vdW-DF2's formation energies haven't been checked against measurements.", "r²SCAN": {"program": "VASP, shifted towards our DFT code", "charge": -1, "energy_eV": 0.86}, "HSE06": {"program": "our DFT code", "charge": -1, "energy_eV": 0.82, "by_charge_with_fermi_level_at_valence_band_top_eV": {"0": 1.19, "−1": 1.39}}, "rev-vdW-DF2": {"program": "VASP, shifted towards our DFT code", "charge": -1, "energy_eV": 0.76}, "agreement": {"on_the_sign": "they agree", "spread_eV": 0.1, "spread_as_percent_of_the_mean_size": 12}}, "explaining_quantities": {"about": "These are for the first supercell, and the charges that came out stable, except those whose energy is only an estimate. Each functional relaxes from the last one's structure, and stops once it's predicted to gain under 8 meV more (16 in r²SCAN, after its first step), so distances may be a few hundredths of an Å off its own minimum, or still the last one's. One k-point can split bonds that should be equal, by as much as 6% for a soft centre in a narrow gap, and so a splitting of that size doesn't show a real distortion. A guest's move off its site may be false too. Orbitals are Kohn–Sham ones at the supercell's one k-point, which misses the band edges, and count from that functional's own valence-band top with no correction for the cell's charge, so they aren't transition levels. The nearest atoms needn't all be bonded.", "host_band_edges_on_r²SCAN's_structure_with_the_mean_potentials_aligned": {"r²SCAN": {"valence_band_top_eV": 0.0, "conduction_band_bottom_eV": 0.79}, "HSE06": {"valence_band_top_eV": -0.26, "conduction_band_bottom_eV": 0.88}}, "host_static_permittivity_in_r²SCAN_principal_values": [11.7, 11.7, 11.7], "r²SCAN": {"moments_and_shares": "within VASP's atomic spheres", "nearest_atoms_of_the_replaced_atom_Å": {"Si": [2.35, 2.35, 2.36, 2.36]}, "by_charge": {"0": {"no_atom_moved_in_this_functional": true, "nearest_atoms_Å": {"Si": [2.39, 2.4, 2.43, 2.43]}, "guest_off_its_site_Å": 0.0, "largest_move_of_a_host_atom_Å": 0.08, "the_cell's_moment_μB": 1, "moment_on_the_guest_μB": 0.02, "highest_filled_orbital": {"eV": -0.02, "percent_on_the_guest": 3}, "lowest_empty_orbital": {"eV": 0.14, "percent_on_the_guest": 5}}, "-1": {"no_atom_moved_in_this_functional": true, "nearest_atoms_Å": {"Si": [2.39, 2.39, 2.4, 2.4]}, "guest_off_its_site_Å": 0.02, "largest_move_of_a_host_atom_Å": 0.05, "the_cell's_moment_μB": 0, "highest_filled_orbital": {"eV": 0.01, "percent_on_the_guest": 4}, "lowest_empty_orbital": {"eV": 1.22, "percent_on_the_guest": 1}}}}, "HSE06": {"moments_and_shares": "Hirshfeld's and Voronoi's, in our DFT code", "nearest_atoms_of_the_replaced_atom_Å": {"Si": [2.35, 2.35, 2.36, 2.36]}, "by_charge": {"0": {"nearest_atoms_Å": {"Si": [2.4, 2.4, 2.45, 2.45]}, "guest_off_its_site_Å": 0.01, "largest_move_of_a_host_atom_Å": 0.09, "the_cell's_moment_μB": 1, "moment_on_the_guest_μB": 0.09, "highest_filled_orbital": {"eV": -0.09, "percent_on_the_guest": 4}, "lowest_empty_orbital": {"eV": 0.34, "percent_on_the_guest": 9}}, "-1": {"no_atom_moved_in_this_functional": true, "nearest_atoms_Å": {"Si": [2.39, 2.39, 2.4, 2.4]}, "guest_off_its_site_Å": 0.02, "largest_move_of_a_host_atom_Å": 0.05, "the_cell's_moment_μB": 0, "highest_filled_orbital": {"eV": -0.06, "percent_on_the_guest": 6}, "lowest_empty_orbital": {"eV": 1.6, "percent_on_the_guest": 1}}}}, "DD-RSH-CAM": {"moments_and_shares": "Hirshfeld's and Voronoi's, in our DFT code", "nearest_atoms_of_the_replaced_atom_Å": {"Si": [2.35, 2.35, 2.36, 2.36]}, "by_charge": {"0": {"no_atom_moved_in_this_functional": true, "nearest_atoms_Å": {"Si": [2.39, 2.4, 2.43, 2.43]}, "guest_off_its_site_Å": 0.0, "largest_move_of_a_host_atom_Å": 0.08, "the_cell's_moment_μB": 1, "moment_on_the_guest_μB": 0.07, "highest_filled_orbital": {"eV": -0.07, "percent_on_the_guest": 4}, "lowest_empty_orbital": {"eV": 0.4, "percent_on_the_guest": 7}}, "-1": {"no_atom_moved_in_this_functional": true, "nearest_atoms_Å": {"Si": [2.39, 2.39, 2.4, 2.4]}, "guest_off_its_site_Å": 0.02, "largest_move_of_a_host_atom_Å": 0.05, "the_cell's_moment_μB": 0, "highest_filled_orbital": {"eV": -0.04, "percent_on_the_guest": 6}, "lowest_empty_orbital": {"eV": 1.53, "percent_on_the_guest": 1}}}}}, "structure": {"host": {"relaxed_in": "r²SCAN", "relaxed_by": "our DFT code", "origin_choice": 2, "cell": {"a": 5.444}, "sites": [["Si", "8a", 0.125, 0.125, 0.125]], "starting_structure": "a measured one from the Crystallography Open Database"}, "defect_in_r²SCAN": {"supercell_vectors_Å": [[8.167, -8.167, 0.0], [8.167, 0.0, 8.167], [0.0, -8.167, 8.167]], "the_16_nearest_atoms_from_the_guest_by_charge_Å": {"0": [["Si", -1.38, -1.38, -1.38], ["Si", 1.39, 1.38, -1.38], ["Si", 1.4, -1.39, 1.41], ["Si", -1.39, 1.4, 1.41], ["Si", 2.72, -2.72, -0.01], ["Si", -2.72, 2.72, -0.01], ["Si", 2.72, 2.72, -0.02], ["Si", -2.72, -2.72, -0.02], ["Si", 0.01, 2.72, -2.73], ["Si", 2.72, 0.02, -2.73], ["Si", -2.72, -0.02, -2.73], ["Si", -0.02, -2.72, -2.73], ["Si", 0.01, -2.73, 2.72], ["Si", -2.73, 0.01, 2.72], ["Si", 2.73, -0.01, 2.73], ["Si", -0.01, 2.73, 2.73]], "-1": [["Si", -1.39, 1.4, 1.36], ["Si", 1.4, -1.39, 1.36], ["Si", -1.37, -1.37, -1.41], ["Si", 1.38, 1.38, -1.4], ["Si", 0.02, -2.72, 2.71], ["Si", -2.72, 0.02, 2.71], ["Si", -2.72, -2.71, -0.04], ["Si", 2.73, -0.01, 2.71], ["Si", -0.01, 2.73, 2.71], ["Si", 2.72, 2.72, -0.04], ["Si", 2.73, -2.73, -0.01], ["Si", -2.73, 2.73, -0.01], ["Si", -2.72, -0.01, -2.74], ["Si", -0.01, -2.72, -2.74], ["Si", 2.73, 0.02, -2.74], ["Si", 0.02, 2.73, -2.74]]}}}, "notes": {"on all the methods": ["Charges from +1 to −1 were calculated, in a supercell of 54 atoms whose images lie 11.5 Å apart. There, at one mean-value k-point, away from Γ, VASP relaxed 24 defect structures with PBEsol, and then, with r²SCAN, the best at each charge that the defect held. A relaxation stops, often at its first step in the second functional, once it is predicted to gain under 4 meV more in the first or 8 meV in the second (16 after its first step), and that gain is counted. One that runs out of steps may have up to 50 meV left. The size correction (after Kumagai and Oba) uses a static permittivity of 11.7. Of the structures in PBEsol, 16 began from random distortions, at charges of 0 and −1, and four of these came to no usable end. Where PBEsol left other forms near the best there, the lowest few were relaxed in r²SCAN too. That stage found no clearly lower state that is counted.", "Only the nearest neighbours are listed, so longer bonds may be left out.", "Every value leaves out spin–orbit coupling, which in r²SCAN narrows the host's gap by 0.02 eV (2%).", "The host was relaxed with its symmetry kept. On a coarser k-mesh that both codes took, VASP's gap with the supercell's PAW files differs from our DFT code's in HSE06 by +0.010 eV (+0.9%), and in DD-RSH-CAM by +0.034 eV (+3.1%).", "DD-RSH-CAM's share of exact exchange comes from the electronic permittivity in r²SCAN, and wasn't made self-consistent. Fitted to the screening in the random-phase approximation on r²SCAN's bands, its inverse range is 1.23 Å⁻¹.", "The search can still miss a lower structure. In 91 settled defects of a random sample, twelve further random starting structures at each charge that they held lowered the least energy at some Fermi level by over 0.1 eV in 11, in r²SCAN's first supercell. The median of those falls was 0.4 eV (17% of the gap), and the largest 1.9 eV. Counting unstable charges too, 27 of 424 states fell by over 0.1 eV. This record's values include no such further random structures.", "To scale any error here, 0.1 eV is 8.8% of this crystal's gap in HSE06. The tests and other runs of ours that the methods' notes cite mostly used earlier builds of the programs."], "on r²SCAN": ["Aligned by the mean electrostatic potential, HSE06's valence-band top lies 0.26 eV below r²SCAN's, and its conduction-band bottom 0.09 eV above r²SCAN's, whose gap is 0.79 eV with the supercell's settings. Unless it is said below, a deep level stays put while those edges move, so its depth changes by that edge's shift.", "With r²SCAN, VASP also relaxed the states that are stable or nearly so in a larger supercell, of 128 atoms whose images lie 15.4 Å apart, and corrected them likewise. That changed their energies by +0.01 eV at 0 and −0.04 eV at −1. In that cell they and the perfect crystal were last relaxed with four k-points in place of one, which by itself changed their energies by up to 0.01 eV, except that a state with a trapped or a widely spread carrier kept one, and takes that change from a state without it. The results include those changes, while the structures are the first cell's. Any other charge takes the change of the nearest one that was repeated. Counting from the valence-band top, the first cell alone gave (0/−1) at 0.19 eV.", "At a charge of 0 the hole has a wide orbital made of the band's own states, so that hole's energy is counted from the valence-band top, and moves with it from r²SCAN to HSE06.", "At a charge of −1, it has 4 Si at 2.40 Å, where Si had 4 Si at 2.36 Å. At a charge of 0, with one unpaired electron and 38% of the atoms' spin on five Si and one Al, it has 4 Si at 2.39 to 2.43 Å, where Si had 4 Si at 2.36 Å.", "The level (0/−1) is probably shallow, since nearly all of its depth is the correction for the cell's size.", "The chemical potentials rest on energies at 0 K in r²SCAN, by our DFT code, of the elements, the host and any competing phases, each relaxed within its symmetry and searched for lower magnetic states in small cells. Those phases were picked from lists of known and predicted crystals by earlier calculations and learned potentials' estimates, so one may have been missed. Unmeasured cells that seem to be only the host with a little of the guest weren't counted."], "on HSE06": ["Our DFT code then relaxed the perfect cell and two of the defect's structures in HSE06, on the same lattice. The perfect cell's atoms hardly moved. The valence-band top is the perfect cell's highest level, moved by HSE06's step from its k-point to the true top, and the gap of 1.1 eV is HSE06's by our DFT code.", "A carrier is widely spread in the hybrid. In so small a cell such a hole's exchange with itself and the size correction tend to make its level too deep, and it may really be shallow.", "At each structure's end our DFT code searched for a lower electronic state, with the net spin free. The atoms were held in that search, so it can miss a state that is lower only once they have moved. For the states that count it found none more than 0.03 eV lower.", "With r²SCAN, VASP also relaxed the states that are stable or nearly so in a larger supercell, of 128 atoms whose images lie 15.4 Å apart, and corrected them likewise. That changed their energies by +0.01 eV at 0 and −0.04 eV at −1. In that cell they and the perfect crystal were last relaxed with four k-points in place of one, which by itself changed their energies by up to 0.01 eV, except that a state with a trapped or a widely spread carrier kept one, and takes that change from a state without it. HSE06 wasn't run in that cell, and its energies at those charges are given the same changes. Any other charge takes the change of the nearest one that was repeated.", "As the Fermi level rises through the gap, the defect's charge goes from 0 to −1. (0/−1) lies 0.20 eV above the valence-band top and 0.94 eV below the conduction-band bottom. No positive state was found to be stable in the gap.", "Counting from the valence-band top, the study from r²SCAN's energies, in the same gap, has (0/−1) at 0.14 eV.", "At a charge of −1, it has 4 Si at 2.40 Å, where Si had 4 Si at 2.36 Å. At a charge of 0, with one unpaired electron and 46% of the atoms' spin on five Si and one Al, it has 4 Si at 2.40 to 2.45 Å, where Si had 4 Si at 2.36 Å.", "The defect's own relaxation in HSE06 gained 0.01 eV at 0 and 0.00 eV at −1. At a charge of 0 a carrier has a wide orbital, which in so small a cell gains up to 0.12 eV too much by exchange with itself, so it may be bound that much less.", "The following capture's numbers are only for information, and aren't settled, since a carrier has a wide orbital, which so small a cell confines. At a charge of 0 the defect can capture an electron from the conduction-band bottom, which frees 0.94 eV. The atoms then move, by 0.6 amu^½ Å in mass-weighted distance, and give 0.09 eV to phonons, so the emission peaks at 0.85 eV. By the forces that set off that motion, the phonons' mean energy is 54 meV, and so the Huang–Rhys factor is 1.7. That makes the band 0.17 eV wide at half its height in the cold, and 0.19 eV at 300 K. The two states' parabolas cross 1.9 eV up, which is the classical barrier to capture without light. Any error in HSE06's gap passes into these energies."], "on DD-RSH-CAM": ["Our DFT code then relaxed the perfect cell and two of the defect's structures in DD-RSH-CAM, on the same lattice. The perfect cell's atoms hardly moved. The valence-band top is the perfect cell's highest level, moved by DD-RSH-CAM's step from its k-point to the true top, and the gap of 1.1 eV is DD-RSH-CAM's by our DFT code. DD-RSH-CAM's share of exact exchange falls from 100% at short range to 8% at long range, which is the inverse of the crystal's electronic permittivity, and is half way between at 0.4 Å.", "A carrier is widely spread in the hybrid. In so small a cell such a hole's exchange with itself and the size correction tend to make its level too deep, and it may really be shallow.", "At each structure's end our DFT code searched for a lower electronic state, with the net spin free. The atoms were held in that search, so it can miss a state that is lower only once they have moved. For the states that count it found none more than 0.03 eV lower.", "With r²SCAN, VASP also relaxed the states that are stable or nearly so in a larger supercell, of 128 atoms whose images lie 15.4 Å apart, and corrected them likewise. That changed their energies by +0.01 eV at 0 and −0.04 eV at −1. In that cell they and the perfect crystal were last relaxed with four k-points in place of one, which by itself changed their energies by up to 0.01 eV, except that a state with a trapped or a widely spread carrier kept one, and takes that change from a state without it. DD-RSH-CAM wasn't run in that cell, and its energies at those charges are given the same changes. Any other charge takes the change of the nearest one that was repeated.", "As the Fermi level rises through the gap, the defect's charge goes from 0 to −1. (0/−1) lies 0.25 eV above the valence-band top and 0.84 eV below the conduction-band bottom. No positive state was found to be stable in the gap.", "Counting from the valence-band top, the study from r²SCAN's energies, in HSE06's gap of 1.1 eV, has (0/−1) at 0.14 eV. That puts (0/−1) 1.00 eV below HSE06's conduction-band bottom.", "At a charge of −1, it has 4 Si at 2.40 Å, where Si had 4 Si at 2.36 Å. At a charge of 0, with one unpaired electron and 39% of the atoms' spin on five Si and one Al, it has 4 Si at 2.39 to 2.43 Å, where Si had 4 Si at 2.36 Å.", "The defect's own relaxation in DD-RSH-CAM gained 0.00 eV at 0 and 0.00 eV at −1. At a charge of 0 a carrier has a wide orbital, which in so small a cell gains up to 0.16 eV too much by exchange with itself, so it may be bound that much less.", "The following capture's numbers are only for information, and aren't settled, since a carrier has a wide orbital, which so small a cell confines. At a charge of 0 the defect can capture an electron from the conduction-band bottom, which frees 0.84 eV. The atoms then move, by 0.5 amu^½ Å in mass-weighted distance, and give 0.06 eV to phonons, so the emission peaks at 0.78 eV. They relax too little within the cell for the phonons' energy to be told from noise, but by a classical estimate the band is 0.13 eV wide at half its height at 300 K. As it came, that energy is 58 meV, for a Huang–Rhys factor of 1.0, which is only for information. The two states' parabolas cross 2.7 eV up, which is the classical barrier to capture without light. Any error in DD-RSH-CAM's gap passes into these energies."]}, "run_times": ["HSE06 single point, with a search for lower states, in our DFT code (54 atoms): 59 s on 8 vCPUs (AMD EPYC).", "HSE06 relaxation, with a search for lower states, in our DFT code (54 atoms): 28 s on 8 vCPUs (AMD EPYC).", "HSE06 band edges of the host in our DFT code (2 atoms): 4 s on 16 vCPUs (AMD EPYC).", "HSE06 relaxation, with a search for lower states, in our DFT code, 2 runs (54 atoms): 13 to 19 s each on one H200.", "DD-RSH-CAM single point, with a search for lower states, in our DFT code (54 atoms): 73 s on 8 vCPUs (AMD EPYC).", "DD-RSH-CAM relaxation, with a search for lower states, in our DFT code (54 atoms): 30 s on 8 vCPUs (AMD EPYC).", "DD-RSH-CAM band edges of the host in our DFT code (2 atoms): 5 s on 16 vCPUs (AMD EPYC).", "DD-RSH-CAM relaxation, with a search for lower states, in our DFT code, 2 runs (54 atoms): 16 to 18 s each on one H200.", "HSE06 single point, with a search for lower states, in our DFT code (54 atoms): 11 s on one H200.", "DD-RSH-CAM single point, with a search for lower states, in our DFT code (54 atoms): 11 s on one H200.", "HSE06 single point of a reference in our DFT code, 2 runs (1 to 2 atoms): 7 to 11 s each on 8 vCPUs (AMD EPYC).", "r²SCAN single point, with a search for lower states, in our DFT code, 3 runs (54 atoms): 16 to 25 s each on 8 vCPUs (AMD EPYC).", "r²SCAN single point of a reference in our DFT code, 2 runs (1 to 2 atoms): 3 s each on 8 vCPUs (AMD EPYC)."]}